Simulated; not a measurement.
{"formula": "Ge4As2Te7", "space_group": "R-3m", "property": "spin–orbit splittings at the band edges", "method": {"name": "r²SCAN with spin–orbit coupling", "program": "dft", "known_error": "In our tests on 11 semiconductors with no atom heavier than tellurium, r²SCAN's split-off energies were typically 5% under the measured ones (in Carrier and Wei, arXiv:cond-mat/0403409), while its gaps are usually too narrow, and its spin splittings have had only one test against measurement (Sakano et al., arXiv:1205.3005)."}, "notes": ["The bands, and so the gap, were made self-consistent with spin–orbit coupling, with no atom moved.", "The remaining notes are on the crystal's structure and ground state.", "With spin–orbit coupling a gap in r²SCAN+rVV10 is usually too narrow, so it needn't be nearer the real one than the gap without."], "caution": "The crystal's structure or ground state is in some doubt; see the notes after the results.", "structure": {"cell": {"a": 4.141, "c": 71.065}, "sites": [["Ge", "6c", 0, 0, 0.0737], ["Ge", "6c", 0, 0, 0.3088], ["As", "6c", 0, 0, 0.4569], ["Te", "3a", 0, 0, 0], ["Te", "6c", 0, 0, 0.145], ["Te", "6c", 0, 0, 0.2358], ["Te", "6c", 0, 0, 0.3822]], "relaxed_in": "r²SCAN+rVV10", "starting_structure": "a calculated one from the Materials Project"}, "values": {"r²SCAN_gap_without_the_coupling_eV": 0.14, "r²SCAN_gap_with_the_coupling_eV": 0.0}, "ground_state": {"method": "r²SCAN+rVV10", "program": "dft", "energy_above_hull_meV_per_atom": 38, "magnetic_order": "none"}, "notes_on_the_results": {"notes": ["With the coupling any gap is under 0.05 eV in this functional, so there are no band edges to tell of.", "HSE06 with the coupling keeps a gap, of 0.18 eV.", "The remaining notes are on the crystal's structure and ground state.", "In r²SCAN+rVV10, a gap as narrow as this crystal's is often half the real one, or less."]}, "run_times": {"this_property": ["r²SCAN single point, 2 runs (13 atoms): 12 s (49 k-points) and 32 s (169 k-points) on 4 vCPUs (Intel Xeon).", "r²SCAN single point with band energies, 2 runs (13 atoms, 64 k-points): 12 s (bands at 49 k-points) and 15 s (bands at 50 k-points) on 16 vCPUs (Intel Xeon).", "r²SCAN single point with band energies, 2 runs (13 atoms, 64 k-points): 15 s (bands at 4 k-points) and 16 s (bands at 15 k-points) on 4 vCPUs (AMD EPYC).", "r²SCAN+SOC single point with band energies (13 atoms, 49 k-points, with a search for the band edges): 9.1 min on 16 vCPUs (AMD EPYC).", "Together these used 2.6 vCPU-hours."]}}